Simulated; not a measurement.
{"material": "Cu₅Sn₄ with Zn on 3 of 15 Cu sites", "family": "alloyed compounds of solder joints and wire bonds", "design": {"compound": "Cu5Sn4", "pad_additive": "Zn", "pad_percent": 20, "solder_additive": "none", "solder_percent": 50}, "formula": "Cu4ZnSn4", "started_from": "a structure of the plain compound from a list of calculated crystals, which a learned potential may have relaxed", "space_group_of_that_start": "C2", "method": "r²SCAN, at 0 K, with the cell and atoms relaxed and without spin–orbit coupling", "check_against_measurements": {"summary": "For plain compounds the change of volume passed its check against diffraction, where differences between two missed by 1.6 percentage points (root mean square, 106 crystals), or 2.1 for those of Fe and Co (19). So did an additive's effect on it in alloys without Fe or Co, missing by 0.8 in 10 series. The heat was compared with calorimetry on 52 crystals, and on 11 additions, whose effects it missed by 3.7 kJ for each mole of atoms, against a bar of 2.5, and the energy above rivals is unchecked.", "properties": {"change of volume": {"bar": "missed, with an error in an additive's effect of 1.01 percentage points in alloys with Fe or Co, the only ones that missed, against a bar of 1 and 1.7 for predicting no change", "least_change_taken_as_resolved": "2.2 percentage points"}, "heat of reaction": {"bar": "missed, with an error in a change of 11 kJ for each mole of atoms, against a bar of 8 and 27 for predicting no change", "least_change_taken_as_resolved": "11.1 kJ/mol of atoms"}}}, "warnings": "The compound is in the lowest of the ordered structures that were tried, which isn't always the one that is known, and it may form only when hot or under pressure. Most measured compounds of Cu, Ni, Fe and Co give out more heat than is calculated, so a positive heat needn't mean that one doesn't form. The rivals are the elements and a list of binary compounds, calculated in the same way, with no solid solutions or ternary compounds. Phonons aren't tested.", "volume_change_on_forming_from_the_solid_elements_percent": -4.39, "heat_of_formation_kJ_per_mole_of_atoms": -0.82, "energy_above_its_rivals_kJ_per_mole_of_atoms": 5.1, "rivals_lowest_mixture_by_shares_of_the_atoms": {"Sn": 0.069, "Cu5Zn8": 0.181, "CuSn": 0.75}, "largest_move_of_an_atom_on_relaxing_angstrom": 0.16, "largest_strain_of_the_cells_shape_percent": 0.7, "passes_the_test_of_stability": true, "test_of_stability": "On relaxing, no atom moves by over 0.6 Å and the cell's shape strains by at most 12%. The crystal also lies at most 5 kJ for each mole of atoms above its rivals, or, if the compound without additives already lies above its own rivals, at most 5 kJ more than that.", "volume_cubic_angstrom_per_atom": 18.106, "density_g_per_cm3": 8.095, "structure_before_relaxing": {"cell_angstrom": [[7.3952, 0.0, 0.0], [-3.6976, 6.4155, 0.0], [0.0, -0.0982, 10.265]], "symbols": ["Cu", "Cu", "Zn", "Cu", "Cu", "Cu", "Cu", "Cu", "Zn", "Zn", "Cu", "Cu", "Cu", "Cu", "Cu", "Sn", "Sn", "Sn", "Sn", "Sn", "Sn", "Sn", "Sn", "Sn", "Sn", "Sn", "Sn"], "fractional_positions": [[0.32092, 0.0, 0.0], [0.99669, 0.01742, 0.62337], [0.97927, 0.98258, 0.37663], [0.01099, 0.01463, 0.87467], [0.99635, 0.98537, 0.12533], [0.31417, 0.34015, 0.74992], [0.97402, 0.65985, 0.25008], [0.31176, 0.6496, 0.62294], [0.66216, 0.3504, 0.37706], [0.31354, 0.66648, 0.87472], [0.64706, 0.33352, 0.12528], [0.61927, 0.32064, 0.87464], [0.29863, 0.67936, 0.12536], [0.63184, 0.33773, 0.62374], [0.29411, 0.66227, 0.37626], [0.67828, 0.0, 0.0], [0.65138, 0.0, 0.5], [0.94821, 0.32586, 0.75032], [0.62235, 0.67414, 0.24968], [0.95553, 0.6417, 0.98057], [0.31383, 0.3583, 0.01943], [0.97472, 0.66263, 0.51998], [0.31209, 0.33737, 0.48002], [0.32224, 0.98054, 0.73048], [0.34171, 0.01947, 0.26952], [0.67141, 0.70163, 0.75017], [0.96978, 0.29837, 0.24983]]}, "structure_after_relaxing": {"cell_angstrom": [[7.4312, 0.0099, 0.0111], [-3.707, 6.4404, -0.0031], [0.0153, -0.0951, 10.2069]], "symbols": ["Cu", "Cu", "Zn", "Cu", "Cu", "Cu", "Cu", "Cu", "Zn", "Zn", "Cu", "Cu", "Cu", "Cu", "Cu", "Sn", "Sn", "Sn", "Sn", "Sn", "Sn", "Sn", "Sn", "Sn", "Sn", "Sn", "Sn"], "fractional_positions": [[0.31946, -0.01373, -0.00791], [0.99745, 0.02052, 0.62203], [0.98083, 0.98766, 0.37811], [0.01013, 0.01227, 0.87413], [0.99633, 0.98129, 0.12659], [0.31433, 0.35018, 0.7552], [0.96601, 0.66036, 0.26016], [0.3181, 0.65872, 0.62806], [0.65818, 0.34764, 0.37899], [0.31237, 0.66552, 0.87484], [0.64804, 0.33058, 0.12767], [0.61971, 0.31955, 0.87471], [0.28879, 0.67017, 0.12111], [0.63339, 0.33983, 0.62308], [0.29861, 0.66539, 0.3758], [0.68739, 0.0116, 0.00316], [0.64177, -0.00819, 0.50765], [0.94241, 0.3179, 0.74701], [0.61535, 0.67286, 0.23714], [0.94514, 0.64166, 0.98544], [0.31471, 0.34372, 0.02316], [0.98652, 0.66368, 0.52883], [0.31315, 0.34853, 0.48624], [0.32071, 0.99408, 0.72662], [0.3392, 0.00771, 0.25914], [0.68025, 0.69767, 0.74472], [0.98398, 0.31284, 0.23833]]}, "additives_sites": "One ordered arrangement, the lowest that the learned potential PET-MAD found on relaxing candidates. It also gave the starting volume.", "unused_percentage": "Where the design's additive is \"none\", nothing is added, and the percentage beside it has no effect.", "run_times": ["search of arrangements with the learned potential PET-MAD (27 atoms): 58 s on 16 vCPUs (Intel Xeon).", "r²SCAN relaxation of the cell (27 atoms): 1,249 s on 16 vCPUs (Intel Xeon).", "r²SCAN relaxation of the cell (27 atoms): 1,094 s on 60 vCPUs (Intel Xeon).", "r²SCAN bands in the DFT code (27 atoms): 98 s on 60 vCPUs (AMD EPYC)."]}